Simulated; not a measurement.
{"formula": "Mg2Rh3Sb2", "space_group": "R3m", "property": "surface energy and work function", "of": {"face": "(1 0 -1 1)", "terminations": ["half a plane of Mg, with Sb at 0.90 Å beneath it as cut", "half a plane of Mg, with Rh at 0.48 Å, Sb at 0.96 Å, Rh at 1.45 Å, Mg at 1.93 Å and Rh at 2.40 Å beneath it as cut"]}, "method": {"name": "r²SCAN on a slab", "program": "dft", "known_error": "In our r²SCAN tests, work functions were 0.2 eV too low on average and up to 0.7 (37 faces of 16 crystals), and five elements' mean surface energies within 21% of measurement; compounds' are untested."}, "notes": ["The surface stress is rough: in our test on one face of a metal, it went from 0.8 to 1.9 N/m with the mesh and the thickness.", "The cut leaves half of one plane on each side, and a face that ends in a whole plane can have very different values.", "The cut breaks 14.0 Mg–Rh (2.63 to 2.79 Å), 12.4 Rh–Sb (2.65 to 2.76 Å), 10.9 Mg–Sb (3.02 to 3.14 Å) and 6.2 Rh–Rh (3.04 to 3.08 Å) bonds per nm², for the two new faces together.", "The slab's two sides differ, so its energy and stress are their means, and any pair of numbers is in the order of the terminations.", "The slab is bare and stoichiometric. A learned potential (PET-OMat) chose its cut and starting positions, from which r²SCAN relaxed it, with its middle held. A reconstruction may have been missed, and no other thickness was tried.", "The values leave out spin–orbit coupling."], "values": {"mean_surface_energy_J_per_m2": 1.34, "work_function_eV": [3.81, 3.96], "mean_tensile_surface_stress_averaged_over_directions_N_per_m": 1.4, "outer_atoms_move_out_from_slab_middle_A": [{"Mg": -0.17}, {"Mg": -0.06}]}, "structure": {"cell": {"a": 4.418, "c": 21.515}, "sites": [["Mg", "3a", 0, 0, 0], ["Mg", "3a", 0, 0, 0.4872], ["Rh", "3a", 0, 0, 0.1246], ["Rh", "3a", 0, 0, 0.6145], ["Rh", "3a", 0, 0, 0.8711], ["Sb", "3a", 0, 0, 0.2481], ["Sb", "3a", 0, 0, 0.7419]], "relaxed_in": "r²SCAN", "starting_structure": "a guess, made by putting other elements into another crystal's structure, and relaxing or resizing it with learned potentials", "slab": {"atoms": 56, "thickness_A": 15.1, "surface_cell": {"a": 7.61, "b": 8.84, "gamma": 73.1}}}, "ground_state": {"method": "r²SCAN", "program": "dft", "energy_above_hull_meV_per_atom": 0, "magnetic_order": "none"}, "notes_on_the_results": {"notes": ["Another cut of this face gives 1.28 J/m², as the mean of its two sides."]}, "run_times": {"this_property": ["The learned potential PET-OMat, first guess at the structure, which DFT may not use (7 atoms): 9 s on 4 vCPUs (AMD EPYC).", "The learned potential PET-OMat, screening and relaxations of candidate slabs, 3 runs (at most 112 atoms): from 48 s (1 face) to 2.1 min (14 faces) on 16 vCPUs, summing to 3.8 min.", "r²SCAN relaxation in a fixed cell, 5 runs (cell with vacuum): from 17 s (14 atoms, 81 k-points, 5 steps) to 1.9 min (56 atoms, 25 k-points, 5 steps) on 16 vCPUs, summing to 5.4 min.", "r²SCAN single point, 4 runs: from 49 s (14 atoms, 169 k-points, cell with vacuum) to 5.9 min (7 atoms, 1,872 k-points) on 4 vCPUs (Intel Xeon), summing to 13 min.", "r²SCAN single point, 6 runs: from 1.8 min (14 atoms, 1,008 k-points) to 5.7 min (56 atoms, 56 k-points, cell with vacuum) on 16 vCPUs (Intel Xeon), summing to 18 min.", "Together these used 8.0 vCPU-hours.", "These runs were for 5 cuts of its faces together."]}}